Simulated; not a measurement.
{"material": "amorphous SiO₂/largely crystalline HfO₂ with an oxide layer of 75% Ge and 25% Be", "family": "dipole layers between amorphous silica and largely crystalline hafnia", "design": {"dopant": "Ge", "codopant": "Be", "share": 25}, "added_cations_1e14_per_cm2": {"Be": 1.81, "Ge": 5.44}, "method": "Learned potentials made this structure. NEP89 quenched the two films, and PET-MAD relaxed them, and then, with every mass set to 25 u, melted the middle of the stack at 5000 K, held it at 3200 K for 4.5 ps, cooled it to 1400 K in 9 ps and then to 100 K, and relaxed it. r²SCAN at 500 eV (PAW, Γ point, dipole correction) then relaxed it for up to 12 steps, towards 0.12 eV/Å. Atoms tagged 0 stayed where the potentials put them, and those tagged 2 moved as one body. The undoped stacks' and crystalline oxides' values were calculated beforehand in the DFT code, with the same PAW files. A threshold shift is the vacuum step of a blank, which is the same stack with a layer of HfO₂, less this stack's.", "check_against_measurements": "This method missed its check: for six elements, differences between mean shifts were 0.32 V off, where 0.25 was allowed and predicting no change gives 0.44. That supports a large change's direction, and not its size. The other quantities are unchecked. No measured shift was compared for Be. No measured shift was compared for Ge.", "limits": "There is no silicon channel, gate metal or fixed charge, and the layer was put at the interface by hand. The potentials have no explicit long-range electrostatics. PET-MAD's energies favour large dipoles more than r²SCAN's do, so it probably exaggerates differences between layers. The slab's free faces can set its gap. The melt's height is fixed by an assumed volume for each oxide, which the added thickness mostly repeats.", "note": "This is one small glass. Its step scatters from glass to glass by 0.6 to 1.2 V, depending on the layer, so only the mean of many is a prediction. A state's shares are as the DFT code divides it among the atoms, and another division would give other shares.", "zero_of_the_shifts": "The blank only adds HfO₂ to HfO₂, which should shift nothing, yet its vacuum step lies 0.26 ± 0.05 V from that of the stack with no layer, for an unknown cause. So the zero of these shifts is unsure by about that much, and those from the blank were mostly more negative than the measured ones. This layer's mean shift is negative from the blank and positive from the stack with no layer, so the calculation doesn't show which way it moves a threshold.", "threshold_shift_of_all_cells_V": {"mean": -0.013, "standard_error": 0.083, "cells": 125, "mean_from_the_stack_with_no_layer": 0.26}, "r2SCAN": {"vacuum_step_hafnia_less_silica_eV": -2.261, "slab_gap_eV": 4.094, "highest_filled_state_shares": {"O": 0.95, "Si": 0.03, "Hf": 0.0, "Ge": 0.0, "Be": 0.02}, "lowest_empty_state_shares": {"O": 0.48, "Si": 0.0, "Hf": 0.42, "Ge": 0.09, "Be": 0.01}, "threshold_shift_V": 0.669, "largest_force_left_eV_per_angstrom": 0.072, "dopants": {"Be": {"effective_coordination_number": 2.89, "oxygen_bond_angstrom": 1.525, "share_of_its_oxygens_on_Si": 0.5, "share_of_its_oxygens_on_Hf": 0.67}, "Ge": {"effective_coordination_number": 4.12, "oxygen_bond_angstrom": 1.761, "share_of_its_oxygens_on_Si": 0.52, "share_of_its_oxygens_on_Hf": 0.39}}, "Si_O_Si_bridges": 40, "oxygens_on_one_Si": 16, "O_O_bonds": 0}, "structure_from_the_learned_potentials": {"cell_angstrom": [10.5, 10.5, 29.0], "elements": "O O O Si O Si O Si O O O Si Si O Si O Si O O Si O O O Si Si O O O Si Si O Si O Si O Si O Si O Si O O Si O Si O O O O Si O O O O O O O O O O Si O Si O Si O O O O O Si O O O O O Hf O Hf Hf Hf Hf O O O O Hf O O Hf O O Hf O O Hf O O Hf O O O Hf O O O O Hf O Hf Hf O O O Hf O Hf O Hf O Hf O O Hf O O O O O O O O O O Hf Hf O Hf O Hf O O Hf O O Ge O O Ge O Be Ge Ge O O O Be O O O O Ge O Ge O O", "tags": "0001011001011100000101101101110001101010100110110100101011000011010100011111211122112121222222122211211121212212221112121112222121121121221221121111111111111111111111", "positions_angstrom": [[5.747, 2.725, 7.823], [1.735, 3.892, 5.855], [0.318, 4.396, 8.001], [6.369, 2.931, 9.267], [6.294, 5.914, 7.683], [6.2, 5.532, 11.581], [2.486, 4.331, 9.605], [0.259, 4.372, 6.374], [9.318, 0.576, 5.593], [0.782, 6.407, 12.283], [5.131, 6.697, 5.588], [1.218, 10.468, 13.859], [0.972, 4.88, 9.413], [8.865, 5.426, 12.589], [8.843, 1.992, 6.253], [10.344, 5.91, 5.97], [7.461, 5.685, 8.785], [9.013, 8.357, 6.233], [1.593, 8.544, 7.957], [6.047, 10.088, 11.659], [6.5, 4.325, 5.632], [5.357, 9.278, 10.392], [10.248, 0.665, 14.141], [5.953, 2.95, 6.234], [1.489, 8.008, 9.478], [5.655, 9.269, 13.014], [3.918, 0.04, 8.82], [0.025, 4.478, 10.68], [8.151, 6.706, 13.272], [4.202, 8.974, 9.263], [9.634, 3.344, 5.763], [9.035, 6.769, 6.435], [1.346, 0.962, 8.625], [10.4, 5.02, 12.223], [6.469, 3.98, 12.093], [6.416, 5.857, 6.054], [0.38, 8.628, 10.509], [2.049, 9.017, 6.474], [7.169, 1.622, 9.73], [10.226, 0.905, 8.656], [7.014, 6.179, 10.278], [4.352, 7.884, 7.926], [3.193, 3.701, 6.583], [1.121, 6.47, 9.321], [6.151, 9.588, 14.541], [0.735, 9.336, 5.617], [2.958, 8.334, 10.093], [6.606, 6.56, 12.775], [9.304, 1.963, 7.822], [6.741, 2.458, 12.661], [8.743, 6.346, 8.008], [9.842, 10.011, 7.929], [0.304, 4.005, 13.365], [4.4, 3.028, 5.67], [7.639, 10.119, 11.267], [3.531, 5.275, 7.064], [4.999, 3.155, 10.119], [1.146, 2.553, 17.85], [7.236, 1.981, 5.918], [2.794, 10.474, 6.582], [9.833, 9.723, 6.329], [7.792, 6.409, 5.48], [8.243, 1.06, 10.821], [8.227, 2.072, 12.095], [3.943, 6.858, 6.69], [9.72, 0.956, 10.188], [7.516, 4.09, 9.102], [9.002, 8.001, 12.754], [2.828, 7.73, 5.876], [3.059, 2.506, 7.705], [2.815, 0.906, 7.934], [5.769, 1.202, 12.094], [3.975, 7.829, 17.956], [2.125, 0.941, 12.915], [9.36, 5.484, 19.601], [5.209, 0.228, 15.226], [0.571, 5.637, 23.09], [0.78, 0.039, 17.891], [9.375, 3.909, 17.969], [0.691, 1.376, 19.483], [2.322, 8.301, 21.985], [7.57, 5.638, 23.09], [5.12, 2.496, 16.856], [8.097, 6.71, 14.911], [7.571, 6.89, 21.506], [4.046, 10.404, 17.892], [9.32, 8.301, 21.988], [5.712, 2.741, 19.707], [7.568, 4.166, 21.702], [5.817, 3.05, 21.992], [0.569, 9.416, 21.702], [9.319, 4.49, 23.517], [7.572, 0.385, 23.096], [7.568, 1.639, 21.514], [5.858, 8.0, 19.813], [0.57, 0.384, 23.096], [5.825, 9.738, 23.518], [2.32, 4.487, 23.52], [0.527, 1.314, 16.187], [2.436, 2.82, 19.852], [7.573, 9.418, 21.699], [5.861, 5.477, 19.401], [7.643, 6.543, 19.355], [5.742, 5.526, 16.347], [5.815, 1.682, 23.469], [0.581, 8.047, 17.899], [2.318, 6.93, 23.458], [0.504, 6.645, 19.386], [5.82, 6.932, 23.46], [4.069, 5.637, 23.088], [5.979, 4.08, 17.819], [4.067, 4.164, 21.7], [9.318, 9.736, 23.52], [9.322, 1.68, 23.469], [2.377, 9.216, 18.302], [9.203, 8.041, 19.737], [5.708, 9.184, 18.184], [2.317, 1.677, 23.471], [9.412, 9.425, 18.051], [5.817, 4.492, 23.514], [4.16, 1.332, 19.415], [9.852, 3.179, 16.052], [3.792, 4.608, 18.12], [2.318, 3.047, 21.995], [0.57, 6.889, 21.505], [4.07, 6.89, 21.505], [2.322, 9.735, 23.516], [4.167, 2.728, 14.156], [9.322, 6.93, 23.462], [6.751, 2.444, 14.296], [2.288, 8.017, 19.892], [0.57, 1.637, 21.513], [2.228, 5.51, 19.807], [1.817, 10.471, 15.382], [9.318, 3.049, 21.994], [4.053, 6.435, 19.408], [4.067, 1.638, 21.513], [5.823, 8.301, 21.986], [7.823, 5.14, 17.738], [4.072, 0.384, 23.096], [4.075, 9.417, 21.702], [9.538, 2.799, 19.739], [7.523, 1.304, 19.367], [0.57, 4.164, 21.703], [5.758, 0.18, 19.718], [2.141, 4.12, 18.571], [7.458, 10.201, 18.039], [9.394, 0.292, 19.528], [5.305, 1.963, 15.21], [7.643, 2.665, 17.932], [8.978, 0.03, 14.846], [2.571, 2.529, 13.518], [6.778, 6.869, 16.058], [7.377, 7.679, 17.597], [1.578, 2.735, 14.989], [4.599, 5.586, 11.256], [0.223, 3.543, 14.784], [2.717, 3.547, 12.11], [2.399, 0.219, 19.774], [9.405, 0.044, 16.344], [1.101, 9.003, 13.222], [0.152, 8.03, 12.148], [5.864, 8.363, 15.642], [3.719, 4.127, 10.811], [7.676, 9.978, 14.449], [0.721, 5.048, 17.931]]}, "structure_after_r2SCAN": {"cell_angstrom": [10.5, 10.5, 29.0], "elements": "O O O Si O Si O Si O O O Si Si O Si O Si O O Si O O O Si Si O O O Si Si O Si O Si O Si O Si O Si O O Si O Si O O O O Si O O O O O O O O O O Si O Si O Si O O O O O Si O O O O O Hf O Hf Hf Hf Hf O O O O Hf O O Hf O O Hf O O Hf O O Hf O O O Hf O O O O Hf O Hf Hf O O O Hf O Hf O Hf O Hf O O Hf O O O O O O O O O O Hf Hf O Hf O Hf O O Hf O O Ge O O Ge O Be Ge Ge O O O Be O O O O Ge O Ge O O", "tags": "0001011001011100000101101101110001101010100110110100101011000011010100011111211122112121222222122211211121212212221112121112222121121121221221121111111111111111111111", "positions_angstrom": [[5.747, 2.725, 7.823], [1.735, 3.892, 5.855], [0.318, 4.396, 8.001], [6.402, 2.916, 9.252], [6.294, 5.914, 7.683], [6.267, 5.542, 11.597], [2.588, 4.349, 9.563], [0.259, 4.372, 6.374], [9.318, 0.576, 5.593], [0.903, 6.306, 12.177], [5.131, 6.697, 5.588], [1.57, 10.313, 13.618], [1.056, 4.851, 9.367], [8.925, 5.45, 12.264], [8.843, 1.992, 6.253], [10.344, 5.91, 5.97], [7.461, 5.685, 8.785], [9.013, 8.357, 6.233], [1.593, 8.544, 7.957], [6.11, 10.097, 11.614], [6.5, 4.325, 5.632], [5.384, 9.305, 10.366], [10.586, 0.488, 13.871], [5.953, 2.95, 6.234], [1.536, 7.982, 9.451], [5.788, 9.238, 12.956], [3.918, 0.04, 8.82], [0.148, 4.346, 10.609], [8.325, 6.678, 13.112], [4.22, 8.978, 9.251], [9.634, 3.344, 5.763], [9.035, 6.769, 6.435], [1.346, 0.962, 8.625], [10.467, 4.956, 12.102], [6.514, 3.996, 12.155], [6.416, 5.857, 6.054], [0.416, 8.607, 10.454], [2.049, 9.017, 6.474], [7.206, 1.609, 9.706], [10.226, 0.905, 8.656], [7.028, 6.19, 10.27], [4.352, 7.884, 7.926], [3.193, 3.701, 6.583], [1.17, 6.443, 9.301], [6.444, 9.498, 14.42], [0.735, 9.336, 5.617], [2.994, 8.312, 10.087], [6.734, 6.583, 12.769], [9.304, 1.963, 7.822], [6.825, 2.468, 12.671], [8.743, 6.346, 8.008], [9.842, 10.011, 7.929], [0.227, 4.002, 13.308], [4.4, 3.028, 5.67], [7.695, 10.119, 11.223], [3.531, 5.275, 7.064], [5.072, 3.135, 10.154], [1.754, 2.373, 17.534], [7.236, 1.981, 5.918], [2.794, 10.474, 6.582], [9.833, 9.723, 6.329], [7.792, 6.409, 5.48], [8.287, 1.068, 10.8], [8.289, 2.089, 12.062], [3.943, 6.858, 6.69], [9.766, 0.962, 10.193], [7.516, 4.09, 9.102], [9.186, 7.992, 12.681], [2.828, 7.73, 5.876], [3.059, 2.506, 7.705], [2.815, 0.906, 7.934], [5.847, 1.204, 12.115], [4.405, 7.698, 17.69], [2.499, 0.77, 12.669], [9.776, 5.387, 19.333], [5.56, 0.093, 15.238], [1.024, 5.535, 22.806], [1.185, -0.09, 17.643], [9.733, 3.822, 17.752], [1.158, 1.271, 19.205], [2.775, 8.2, 21.701], [8.023, 5.536, 22.806], [5.362, 2.271, 16.921], [8.436, 6.55, 14.74], [8.024, 6.788, 21.222], [4.447, 10.26, 17.613], [9.773, 8.199, 21.704], [6.157, 2.656, 19.498], [8.021, 4.064, 21.418], [6.27, 2.948, 21.708], [1.022, 9.314, 21.418], [9.772, 4.388, 23.233], [8.024, 0.283, 22.812], [8.021, 1.537, 21.23], [6.303, 7.909, 19.541], [1.023, 0.282, 22.812], [6.278, 9.636, 23.233], [2.773, 4.386, 23.235], [0.896, 1.165, 15.946], [2.866, 2.731, 19.592], [8.026, 9.317, 21.415], [6.274, 5.376, 19.184], [8.05, 6.453, 19.108], [6.085, 5.372, 16.141], [6.268, 1.58, 23.184], [1.01, 7.912, 17.627], [2.771, 6.828, 23.173], [0.937, 6.516, 19.105], [6.273, 6.831, 23.176], [4.522, 5.536, 22.804], [6.363, 3.973, 17.657], [4.52, 4.062, 21.416], [9.771, 9.634, 23.236], [9.775, 1.578, 23.184], [2.806, 9.1, 18.024], [9.639, 7.933, 19.471], [6.128, 9.076, 17.891], [2.77, 1.576, 23.186], [9.849, 9.307, 17.817], [6.27, 4.39, 23.23], [4.594, 1.274, 19.039], [10.182, 2.974, 15.926], [4.218, 4.52, 17.872], [2.771, 2.945, 21.711], [1.023, 6.787, 21.22], [4.523, 6.788, 21.22], [2.776, 9.634, 23.231], [4.366, 2.576, 14.211], [9.775, 6.829, 23.178], [6.926, 2.424, 14.312], [2.733, 7.898, 19.611], [1.023, 1.536, 21.229], [2.644, 5.391, 19.523], [2.206, 10.376, 15.124], [9.771, 2.948, 21.71], [4.456, 6.332, 19.145], [4.52, 1.537, 21.228], [6.276, 8.2, 21.702], [8.19, 5.042, 17.507], [4.525, 0.283, 22.811], [4.528, 9.316, 21.417], [10.021, 2.704, 19.45], [7.939, 1.164, 19.109], [1.023, 4.062, 21.418], [6.16, 0.1, 19.397], [2.57, 3.985, 18.273], [7.898, 10.068, 17.797], [9.831, 0.204, 19.266], [5.538, 1.817, 15.224], [8.02, 2.558, 17.707], [9.316, -0.117, 14.601], [2.888, 2.339, 13.349], [7.114, 6.717, 15.865], [7.756, 7.547, 17.354], [1.776, 2.601, 14.682], [4.668, 5.603, 11.269], [0.43, 3.4, 14.617], [2.892, 3.532, 12.106], [2.856, 0.124, 19.481], [9.808, -0.155, 16.076], [1.435, 8.818, 13.066], [0.324, 7.942, 12.067], [6.219, 8.236, 15.483], [3.809, 4.156, 10.77], [7.95, 9.928, 14.263], [1.125, 4.882, 17.673]]}, "run_times": ["melt and quench of 2 cells with the learned potential PET-MAD, 64 runs (166 atoms): 2,776 to 7,722 s each on 4 vCPUs (AMD EPYC, Intel Xeon).", "r²SCAN relaxation, 128 runs (166 atoms): 108 to 814 s each on 16 vCPUs (AMD EPYC, Intel Xeon).", "HSE06 single point, 4 runs (166 atoms): 473 to 689 s each on 16 vCPUs (AMD EPYC)."]}